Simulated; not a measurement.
{"formula": "MgSe2O5", "space_group": "Pbcn", "property": "lattice thermal conductivity", "of": {"temperature_K": 600}, "method": {"name": "the phonons' Boltzmann equation with three-phonon, four-phonon and isotope scattering, and wave-like tunnelling between branches, on forces from r²SCAN", "program": "The DFT code, phono3py 4.13 and FourPhonon 1.3, with our own scripts for the force constants", "known_error": "In our test of r²SCAN near 300 K on 7 crystals with such strongly damped phonons, it was typically a factor of 1.4 from the measured value, and mostly too low."}, "notes": ["The crystal is taken as perfectly ordered, and any mixing of its elements on one kind of site, as in a solid solution, would usually lower the conductivity, and greatly if their masses differ widely.", "The conductivity is a mean over directions, for the perfect lattice as it is at 0 K, whether or not that survives to this temperature.", "The force constants were fitted to the forces in 46 randomly displaced supercells, with Born charges found by perturbation theory with r²SCAN.", "The strongest bonds set the cubic forces' share, which says little of a loosely held atom.", "The carriers' medians are weighted by the heat that each mode carries, and that of the free path needn't be the product of the other two. These medians follow whichever modes still carry the heat, so more scattering can raise them.", "Branches are counted from the lowest at each wavevector.", "The phonons' mesh has 147 wavevectors, and a listed mode's share of the heat is that of all its equivalent wavevectors together. The modes nearest Γ also stand for the longer waves that the mesh misses, so their shares, and those of the lowest frequencies, depend on the mesh. The four-phonon rates are sampled at random, so the lifetime and share of a mode that is scattered mostly that way can be far off.", "Tunnelling between branches is in the conductivity, and is left out of the shares of the heat and of the medians.", "The grains' walls are taken to scatter every phonon. The values by axis within one grain have the bulk crystal's tunnelling.", "An element's sites are numbered in the order in which the structure lists them.", "Wavevectors q are in the reciprocal axes of the conventional cell.", "The remaining notes are on the crystal's structure and ground state.", "The gap in r²SCAN is typically 20 to 30% too narrow, by our tests."], "caution": "Some of these results are doubtful; see the notes after them.", "structure": {"cell": {"a": 6.825, "b": 10.39, "c": 6.044}, "sites": [["Mg", "4c", 0, 0.0601, 0.25], ["Se", "8d", 0.1329, 0.3456, 0.0304], ["O", "4c", 0, 0.4315, 0.25], ["O", "8d", 0.1576, 0.0679, 0.5477], ["O", "8d", 0.1912, 0.2086, 0.1572]], "relaxed_in": "r²SCAN", "starting_structure": "a calculated one from the Materials Project"}, "values": {"conductivity_W_per_m_K": 1.7, "conductivity_by_axis_W_per_m_K": {"a": 2.0, "b": 1.4, "c": 1.7}, "isotopically_pure_conductivity_W_per_m_K": 1.7, "conductivity_in_100_nm_grains_W_per_m_K": 1.5, "conductivity_by_axis_within_one_100_nm_grain_W_per_m_K": {"a": 1.8, "b": 1.3, "c": 1.5}, "frequency_below_which_heat_is_carried_in_100_nm_grains_cm-1": {"50%": 59, "90%": 279}, "percent_of_heat_by_the_lowest_three_branches_in_100_nm_grains": 56, "lattice_thermal_diffusivity_mm2_per_s": 0.6, "isochoric_heat_capacity_MJ_per_m3_K": 2.84, "heat_carriers": {"median_free_path_nm": 10, "median_speed_km_per_s": 2.3, "median_lifetime_ps": 4.3, "percent_of_heat_capacity_that_carries_half_the_heat": 0.66}, "frequency_below_which_heat_is_carried_cm-1": {"50%": 52, "90%": 244}, "percent_of_heat_by_frequency_cm-1": {"0 to 50": 47, "50 to 100": 31, "100 to 150": 6, "150 to 200": 3, "200 to 250": 3, "250 to 300": 2, "300 to 350": 1, "350 to 400": 1, "400 to 450": 1, "over 450": 5}, "percent_of_heat_by_branch": {"1": 26, "2": 20, "3": 15, "4": 3, "5": 7, "6": 3, "7 to 96": 26}, "modes_that_carry_the_most_heat": [{"branch": 3, "at": "q = (1/7, 0, 0)", "equivalent_wavevectors": 2, "frequency_cm-1": 36, "speed_km_per_s": 5.0, "lifetime_ps": 15, "percent_of_heat": 5.9}, {"branch": 3, "at": "q = (0, 0, 1/7)", "equivalent_wavevectors": 2, "frequency_cm-1": 34, "speed_km_per_s": 4.0, "lifetime_ps": 14, "percent_of_heat": 4.3}, {"branch": 1, "at": "q = (1/7, 0, 1/7)", "equivalent_wavevectors": 4, "frequency_cm-1": 24, "speed_km_per_s": 2.3, "lifetime_ps": 21, "percent_of_heat": 3.4}, {"branch": 5, "at": "q = (0, 1/3, 0)", "equivalent_wavevectors": 2, "frequency_cm-1": 59, "speed_km_per_s": 5.0, "lifetime_ps": 4.5, "percent_of_heat": 3.2}, {"branch": 1, "at": "q = (1/7, 1/3, 1/7)", "equivalent_wavevectors": 8, "frequency_cm-1": 39, "speed_km_per_s": 2.4, "lifetime_ps": 7.0, "percent_of_heat": 2.7}, {"branch": 2, "at": "q = (1/7, 0, 1/7)", "equivalent_wavevectors": 4, "frequency_cm-1": 33, "speed_km_per_s": 3.1, "lifetime_ps": 8.3, "percent_of_heat": 2.5}, {"branch": 1, "at": "q = (1/7, 0, 0)", "equivalent_wavevectors": 2, "frequency_cm-1": 22, "speed_km_per_s": 3.1, "lifetime_ps": 15, "percent_of_heat": 2.3}, {"branch": 1, "at": "q = (0, 1/3, 1/7)", "equivalent_wavevectors": 4, "frequency_cm-1": 36, "speed_km_per_s": 2.5, "lifetime_ps": 8.3, "percent_of_heat": 2.2}], "heat_capacity_weighted_anharmonic_linewidth_percent_of_frequency": 5.1, "cubic_forces_at_classical_thermal_displacements_percent_of_harmonic": 22, "four_phonon_percent_of_heat_carrying_phonons_scattering": 21, "tunnelling_percent_of_conductivity": 32}, "ground_state": {"method": "r²SCAN", "program": "dft", "energy_above_hull_meV_per_atom": 0, "magnetic_order": "none"}, "notes_on_the_results": {"notes": ["The conductivity would be 20% higher without four-phonon scattering, and unchanged in the relaxation-time approximation.", "Our own correction for the longest sound waves, which phono3py's mesh samples poorly, gives 11% of the conductivity.", "Tunnelling isn't calculated again for the mean values without four-phonon scattering, with one isotope of each element and in grains, but is held at 0.55 W/(m K).", "By the fitted force constants, the lowest optical mode at Γ is 59 cm⁻¹, moving the atoms mostly along c, with 69% of its kinetic energy on Se and 29% on O (16% on O1); and the lowest mode of the waves that double the cell, at q = (0, 1/2, 0), is 43 cm⁻¹, moving the atoms mostly along c, with 65% of its kinetic energy on Se and 29% on O (11% on O1).", "At 600 K its phonons are strongly damped. Heat then also shifts their frequencies, which is left out, and can change the value by a third or more.", "A separate calculation of its harmonic spectrum, by frozen waves, found no imaginary mode at its own wavevectors."]}, "run_times": {"this_property": ["Drawing of randomly displaced supercells: 3 s on 4 vCPUs (AMD EPYC).", "r²SCAN single point, 50 runs: from 9 s (96 atoms, 2 k-points) to 74 s (160 atoms, 4 k-points) on 16 vCPUs (AMD EPYC), summing to 20 min.", "r²SCAN DFPT permittivity and Born charges with their ground state (32 atoms, 24 k-points, further k-points of its own for the field's response): 32 s on 16 vCPUs (AMD EPYC).", "phono3py and FourPhonon, phonon Boltzmann transport with three-phonon scattering and randomly sampled four-phonon processes, after a fit of force constants to given forces (32 atoms, 147 three-phonon q-points): 7.5 min on 16 vCPUs (AMD EPYC).", "Together these used 7.4 vCPU-hours."]}}